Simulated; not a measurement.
{"formula": "ZrSnTe3", "space_group": "Pnma", "property": "spin–orbit splittings at the band edges", "method": {"name": "r²SCAN with spin–orbit coupling", "program": "dft", "known_error": "In our tests on 11 semiconductors with no atom heavier than tellurium, r²SCAN's split-off energies were typically 5% under the measured ones (in Carrier and Wei, arXiv:cond-mat/0403409), while its gaps are usually too narrow, and its spin splittings have had only one test against measurement (Sakano et al., arXiv:1205.3005)."}, "notes": ["The bands, and so the gap, were made self-consistent with spin–orbit coupling, with no atom moved.", "The crystal has an inversion, which with time reversal keeps every level twofold, so no band's spins are split.", "Coordinates of k are in the reciprocal axes of the conventional cell.", "The remaining notes are on the crystal's structure and ground state.", "The ground state's band edges weren't searched for again with spin–orbit coupling, so its gap with that may be too wide. The ground state's two gaps alone don't show whether spin–orbit coupling has inverted the bands.", "With spin–orbit coupling a gap in r²SCAN+rVV10 is usually too narrow, unless the bands are inverted, so it needn't be nearer the real one than the gap without."], "caution": "Some of these results are doubtful; see the notes after them.", "structure": {"cell": {"a": 10.41, "b": 4.1, "c": 15.469}, "sites": [["Zr", "4c", 0.1569, 0.25, 0.0465], ["Sn", "4c", 0.0573, 0.25, 0.6588], ["Te", "4c", 0.0151, 0.25, 0.8857], ["Te", "4c", 0.1693, 0.25, 0.4808], ["Te", "4c", 0.2647, 0.25, 0.2197]], "relaxed_in": "r²SCAN+rVV10", "starting_structure": "a guess, made by putting other elements into a known structure and scaling its cell"}, "values": {"r²SCAN_gap_without_the_coupling_eV": 0.39, "r²SCAN_gap_with_the_coupling_eV": 0.21, "valence_top_at": "Γ", "conduction_bottom_at": "near k = (0.46, 0, 0)", "valence_spin_splitting_meV": 0, "valence_spin_splitting_coefficient_α_eV_Å": 0, "conduction_spin_splitting_meV": 0, "conduction_spin_splitting_coefficient_α_eV_Å": 0}, "ground_state": {"method": "r²SCAN+rVV10", "program": "dft", "energy_above_hull_meV_per_atom": 22, "magnetic_order": "none"}, "notes_on_the_results": {"notes": ["In so narrow a gap the coupling may have inverted the bands, which this calculation doesn't check.", "Without the coupling, neither edge is a threefold level that lies clear of the other bands, so no split-off energy is given.", "The remaining notes are on the crystal's structure and ground state.", "In r²SCAN+rVV10, a gap as narrow as this crystal's is often half the real one, or less."]}, "run_times": {"this_property": ["r²SCAN single point, 2 runs (20 atoms): 26 s (16 k-points) and 58 s (60 k-points) on 4 vCPUs (Intel Xeon).", "r²SCAN single point with band energies, 3 runs (20 atoms, 32 k-points): from 17 s (bands at 10 k-points) to 33 s (bands at 65 k-points) on 16 vCPUs (Intel Xeon), summing to 71 s.", "r²SCAN+SOC single point with band energies (20 atoms, 32 k-points, with a search for the band edges over many further k-points): 26 s on 16 vCPUs (AMD EPYC).", "Together these used 31 vCPU-minutes."]}}